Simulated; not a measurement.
{"formula": "LiGaGeO4", "space_group": "R-3", "property": "elastic stiffness", "method": {"name": "r²SCAN, from the stresses under strains of about 1% with the atoms relaxed, at 0 K", "program": "dft", "known_error": "In our tests of r²SCAN on semiconductors and insulators without moments, the bulk modulus was typically 6% from the measured one (167 crystals), and the shear modulus 4%, mostly too high (57)."}, "notes": ["The constants are the independent ones, in Voigt's notation, with x along a and y in the plane of a and b.", "The first three moduli are a polycrystal's, as Hill's means of Reuss's and Voigt's bounds, and they give the sound speeds and the Debye temperature. The hydrostatic bulk modulus is a single crystal's, in the limit of zero pressure. The minimum conductivity is Cahill's estimate of what vibrations alone would carry in the same solid fully disordered, at high temperature, and isn't the crystal's.", "An elastically stable crystal can still have unstable vibrations.", "The remaining notes are on the crystal's structure and ground state.", "A real form can lie above another if it is made at high pressure or temperature. DFT can also misrank two forms, as r²SCAN puts rutile above anatase, and hcp Co above bcc.", "The gap in r²SCAN is typically 20 to 30% too narrow, by our tests."], "structure": {"cell": {"a": 13.945, "c": 9.292}, "sites": [["Li", "18f", 0.0216, 0.2105, 0.2453], ["Ga", "18f", 0.0168, 0.2125, 0.9184], ["Ge", "18f", 0.0222, 0.2159, 0.5814], ["O", "18f", -0.0058, 0.6605, 0.7633], ["O", "18f", 0.0805, 0.2073, 0.743], ["O", "18f", 0.0966, 0.2203, 0.0744], ["O", "18f", 0.0948, 0.2071, 0.4297]], "relaxed_in": "r²SCAN", "starting_structure": "a measured one from the Crystallography Open Database"}, "values": {"bulk_modulus_GPa": 82.4, "shear_modulus_GPa": 35.2, "young_modulus_GPa": 92.5, "poisson_ratio": 0.31, "elastically_stable": true, "elastic_constants_GPa": {"C11": 127, "C12": 67.7, "C13": 44.3, "C33": 176, "C44": 31.5, "C14": 1.2, "C15": 3.2}, "density_g_per_cm3": 4.07, "hydrostatic_bulk_modulus_GPa": 82.2, "bulk_modulus_bounds_GPa": [82.2, 82.6], "shear_modulus_bounds_GPa": [33.7, 36.8], "universal_anisotropy_index": 0.48, "bulk_over_shear_modulus": 2.34, "young_moduli_along_x_y_z_GPa": [87.6, 87.6, 156], "linear_compressibilities_along_x_y_z_per_TPa": [4.34, 4.34, 3.49], "longitudinal_sound_speed_km_per_s": 5.64, "transverse_sound_speed_km_per_s": 2.94, "mean_sound_speed_km_per_s": 3.29, "debye_temperature_K": 423, "minimum_lattice_thermal_conductivity_W_per_m_K": 1.2}, "ground_state": {"method": "r²SCAN", "program": "dft", "energy_above_hull_meV_per_atom": 32, "magnetic_order": "none"}, "notes_on_the_results": {"notes": ["The remaining notes are on the crystal's structure and ground state.", "The crystal lies 32 meV per atom above another structure of this formula, one built by analogy with a form of LiGaSiO₄, in space group R3."]}, "run_times": {"this_property": ["r²SCAN relaxation in a fixed cell for the elastic constants, 5 runs (42 atoms, 54 k-points): from 17 s (2 steps) to 66 s (5 steps) on 16 vCPUs (AMD EPYC), summing to 4.2 min."]}}